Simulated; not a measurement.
{"formula": "BaCa14Y", "space_group": "Amm2", "property": "a calculation that gave no result", "of": {"calculation": "the analysis of the shells"}, "method": {"name": "the analysis of the shells, for the crystal as relaxed in r²SCAN", "program": "dft"}, "notes": ["The remaining notes are on the crystal's structure and ground state.", "r²SCAN can give a metal moments that are too large, or that the real one lacks, and can choose the wrong order."], "caution": "The crystal's structure or ground state is in some doubt; see the notes after the results.", "structure": {"cell": {"a": 12.915, "b": 7.893, "c": 13.656}, "sites": [["Ba", "2a", 0, 0, 0], ["Ca", "2b", 0.5, 0, 0.1684], ["Ca", "2b", 0.5, 0, 0.6669], ["Ca", "4c", 0.2437, 0, 0.3352], ["Ca", "4c", 0.2538, 0, 0.8323], ["Ca", "4d", 0, 0.2487, 0.7499], ["Ca", "4e", 0.5, 0.2475, 0.4164], ["Ca", "8f", 0.2503, 0.2452, 0.5834], ["Y", "2a", 0, 0, 0.5003]], "relaxed_in": "r²SCAN", "starting_structure": "a calculated one from the Alexandria database"}, "ground_state": {"method": "r²SCAN", "program": "dft", "energy_above_hull_meV_per_atom": 36, "magnetic_order": "ferromagnetic", "kind_of_order_is_decided_in_this_method": false}, "notes_on_the_results": {"notes": ["The DFT code has no result, since this run didn't finish.", "The remaining notes are on the crystal's structure and ground state.", "The magnetic order is undecided, since the runs disagree on how the lowest states rank.", "In its magnetic order, a distortion shifts atoms by up to 0.02 Å, which is averaged out in the structure that is given."]}, "run_times": {"this_calculation": ["r²SCAN single point with density of states, with its SCF unconverged (64 atoms, 75 k-points, 300-point k-mesh for the density of states, spin-polarised): 1.9 h on 32 vCPUs (Intel Xeon).", "r²SCAN single point with density of states, out of memory (64 atoms, 75 k-points, 300-point k-mesh for the density of states, spin-polarised): 3 s on 32 vCPUs (Intel Xeon).", "r²SCAN single point with density of states, unfinished (64 atoms, 75 k-points, 300-point k-mesh for the density of states, spin-polarised): 5.0 h on 32 vCPUs (Intel Xeon).", "Together these used 222 vCPU-hours."]}}